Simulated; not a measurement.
{"formula": "CuMg14CoO16", "space_group": "Pmmm", "property": "Bader charges", "method": {"name": "r²SCAN+U (U = 2.3 eV on Co), with Bader's analysis of the density", "program": "our DFT code", "known_error": "In our tests on over 100 crystals, our DFT code's and VASP's mean charges of an element differed by 0.01 e in the median, and by about 0.3 e at most, in perchlorates, where our DFT code's match a calculation with all the electrons."}, "notes": ["Sites are numbered by element in the order of the structure's list, and are given only where an element's atoms differ by 0.05 e or more.", "A Bader charge is not an oxidation state: in a salt it's usually smaller, and in an alloy it also counts how the atoms share the space.", "Our own script averages the atoms' charges, and gives any maximum of the density on a bond between two like atoms of a non-metal or metalloid to those atoms.", "The remaining notes are on the crystal's structure and ground state.", "r²SCAN binds monovalent Cu in oxides too weakly against divalent Cu and the metal, by about 0.1 eV for each Cu atom in our test against measurement. So it makes Cu₂O unstable against CuO and Cu, though the real one is stable.", "r²SCAN+U can choose the wrong magnetic order, or give one to a crystal that really has none.", "With a U, an order of the d orbitals can distort a crystal far more than it really does."], "caution": "The crystal's structure or ground state is in some doubt; see the notes after the results.", "structure": {"cell": {"a": 4.202, "b": 8.358, "c": 8.5}, "sites": [["Cu", "1a", 0, 0, 0], ["Mg", "1c", 0, 0, 0.5], ["Mg", "1e", 0, 0.5, 0], ["Mg", "2o", 0.5, 0.2477, 0], ["Mg", "2p", 0.5, 0.2498, 0.5], ["Mg", "2s", 0.5, 0, 0.2513], ["Mg", "2t", 0.5, 0.5, 0.2499], ["Mg", "4u", 0, 0.2479, 0.2511], ["Co", "1g", 0, 0.5, 0.5], ["O", "1b", 0.5, 0, 0], ["O", "1d", 0.5, 0, 0.5], ["O", "1f", 0.5, 0.5, 0], ["O", "1h", 0.5, 0.5, 0.5], ["O", "2m", 0, 0.2439, 0], ["O", "2n", 0, 0.2501, 0.5], ["O", "2q", 0, 0, 0.2606], ["O", "2r", 0, 0.5, 0.2437], ["O", "4v", 0.5, 0.2502, 0.2495]], "relaxed_in": "r²SCAN+U (U = 2.3 eV on Co)", "starting_structure": "a calculated one from the Materials Project"}, "values": {"mean_charges_e": {"Cu": 1.13, "Mg": 1.74, "Co": 1.32, "O": -1.68}, "charges_of_unlike_sites_e": {"O1": -1.54, "O2": -1.74, "O3": -1.74, "O4": -1.61, "O5": -1.61, "O6": -1.67, "O7": -1.68, "O8": -1.68, "O9": -1.74}, "mean_basin_volumes_Å3": {"Cu": 8.8, "Mg": 4.5, "Co": 8.8, "O": 13.7}}, "ground_state": {"method": "r²SCAN+U", "program": "our DFT code", "energy_above_hull_meV_per_atom": 17, "magnetic_order": "antiferromagnetic"}, "notes_on_the_results": {"notes": ["The remaining notes are on the crystal's structure and ground state.", "The crystal's relaxation began in space group P4/mmm with 32 atoms in the primitive cell, and didn't keep that symmetry.", "Against the structure on which the magnetic orders were first compared, the lowest one's relaxation strains the crystal by up to 1.0% and shifts atoms by up to 0.07 Å.", "The crystal has moments on Cu, which has no U, and in our tests on such compounds the gap in r²SCAN+U was typically a third of HSE06's."]}, "run_times": {"this_property": ["Our DFT code, r²SCAN+U single point with Bader charges (64 atoms, 72 k-points, spin-polarised): 5.2 min on 16 vCPUs (AMD EPYC)."]}}